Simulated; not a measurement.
{"formula": "NbFeNi14", "space_group": "P4/mmm", "property": "electric field gradients and quadrupole couplings", "method": {"name": "r²SCAN", "program": "our DFT code", "known_error": "In our tests on 74 crystals, none a known magnet or with a U, 83 quadrupole couplings lay typically 10% from the measured ones, but small ones can be far off, and in four salts with nearly degenerate d orbitals Fe's Mössbauer splittings were mostly 1.6 to 3 times too large."}, "notes": ["The gradients are for atoms at rest. Vzz is the tensor's principal value of largest size. A coupling is the size of eQVzz/h, for the isotope's tabulated quadrupole moment Q (Stone, IAEA, INDC(NDS)-0833, 2021). A site's number counts its element's sites in the structure's order.", "The gradients are those of the magnetic state, whose order, uneven filling of the orbitals or slight distortion can give a site a gradient or an asymmetry that the structure's symmetry forbids. Where it makes a site's atoms differ, the largest is given. An NQR line leaves out the hyperfine field of that order, which would split it.", "The remaining notes are on the crystal's structure and ground state.", "r²SCAN puts the magnetic metals Cr, Fe and Co too low in energy beside many of their compounds, so one that has been made can seem unstable, most of all where that element is among its competing phases.", "r²SCAN can give a metal moments that are too large, or that the real one lacks, and can choose the wrong order."], "caution": "Some of these results are doubtful; see the notes after them.", "values": {"sites": {"Nb": {"Vzz_1e21_V_per_m2": -2.09, "asymmetry": 0.0, "Vzz_axis": "along c", "isotope": "93Nb", "quadrupole_coupling_size_MHz": 16.1, "highest_NQR_line_MHz": 2.69}, "Fe": {"Vzz_1e21_V_per_m2": -0.72, "asymmetry": 0.0}, "Ni1": {"Vzz_1e21_V_per_m2": -2.0, "asymmetry": 0.0, "isotope": "61Ni", "quadrupole_coupling_size_MHz": 7.84, "highest_NQR_line_MHz": 3.92}, "Ni2": {"Vzz_1e21_V_per_m2": -2.89, "asymmetry": 0.0, "isotope": "61Ni", "quadrupole_coupling_size_MHz": 11.3, "highest_NQR_line_MHz": 5.67}, "Ni3": {"Vzz_1e21_V_per_m2": -1.62, "asymmetry": 0.31, "isotope": "61Ni", "quadrupole_coupling_size_MHz": 6.36, "highest_NQR_line_MHz": 3.23}, "Ni4": {"Vzz_1e21_V_per_m2": 3.64, "asymmetry": 0.29, "isotope": "61Ni", "quadrupole_coupling_size_MHz": 14.3, "highest_NQR_line_MHz": 7.23}, "Ni5": {"Vzz_1e21_V_per_m2": -0.82, "asymmetry": 0.92, "isotope": "61Ni", "quadrupole_coupling_size_MHz": 3.21, "highest_NQR_line_MHz": 1.81}}}, "structure": {"cell": {"a": 5.008, "c": 7.028}, "sites": [["Nb", "1a", 0, 0, 0], ["Fe", "1c", 0.5, 0.5, 0], ["Ni", "1b", 0, 0, 0.5], ["Ni", "1d", 0.5, 0.5, 0.5], ["Ni", "2e", 0, 0.5, 0.5], ["Ni", "2f", 0, 0.5, 0], ["Ni", "8r", 0.2534, 0.2534, 0.2557]], "relaxed_in": "r²SCAN", "starting_structure": "a calculated one from the Alexandria database"}, "ground_state": {"method": "r²SCAN", "program": "our DFT code", "energy_above_hull_meV_per_atom": 50, "magnetic_order": "ferromagnetic"}, "notes_on_the_results": {"notes": ["By Löwdin's projections, Nb's d orbitals hold 4.54 electrons, and dxy + dx²−y² − (dxz + dyz)/2 − dz² is −0.03, with z along the axis of Vzz. These counts move charge from anions to cations, so they compare only between sites with like neighbours, and to about 0.03 electron. A positive imbalance makes Vzz more positive, but uneven p orbitals, which aren't counted, often outweigh it.", "The gradient at Ni1, Ni2, Ni3, Ni4 and Ni5 is less sure than the known error says. In our repeats of gradients over 0.3 × 10²¹ V/m² that passed our other checks, our DFT code's and VASP's sizes differed by over a quarter at 17 of 48 sites of Ni and 12 of 44 of Ir, against 4% of all others.", "At Fe, Ni1, Ni2, Ni3, Ni4 and Ni5, a coarser mesh of k-points may change the gradient by up to a quarter, or by 0.04 × 10²¹ V/m² where it is small.", "Where the asymmetry is near 1, Vzz's sign and axis say little."]}, "run_times": {"this_property": ["Our DFT code, r²SCAN single point with electric field gradients, 2 runs (16 atoms, spin-polarised): 75 s (490 k-points) and 3.3 min (1,134 k-points) on 16 vCPUs (Intel Xeon).", "Our DFT code, r²SCAN single point (16 atoms, 1,210 k-points, spin-polarised): 2.2 min on 16 vCPUs (Intel Xeon).", "Together these used 1.8 vCPU-hours."]}}